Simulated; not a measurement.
{"formula": "NaBa4CuO4(CO3)2", "space_group": "I-42m", "property": "relaxed structure and formation energy", "method": {"name": "r²SCAN", "program": "dft", "known_error": "On oxides and halides in our tests, it missed measured formation enthalpies by 0.07 eV per atom and volumes by 1% on average. Its competing phases and elements may have used any of our builds. Put on one zero, their energies agreed within 0.13 meV per atom in nine of ten, but about one magnetic run in fifty ended in another state."}, "notes": ["A learned potential took the relaxation's first steps, and DFT finished it. No distortion of lower symmetry was looked for, except any that an order of spins or orbitals brings, so the crystal may be unstable against one.", "The hull is built from a list of measured and predicted phases of these elements, in the same method. Most of those were relaxed by a learned potential and then loosely by DFT, which in a few left the potential's cell as it was.", "In our tests the cohesive energies of 22 transition metals missed by 0.4 eV per atom on average, and a compound carries its elements' errors in proportion.", "A label such as O1 counts that element's sites, in the structure's order.", "Our list of phases has no other structure of this formula, so none was compared.", "In our tests on oxides and fluorides of Cu or Ag that is beyond divalent, the gap in r²SCAN was typically 45 to 65% narrower than HSE06's, which may itself be too wide."], "structure": {"cell": {"a": 5.826, "c": 15.427}, "sites": [["Na", "2a", 0, 0, 0], ["Ba", "8h", 0, 0.5, 0.1173], ["Cu", "2b", 0, 0, 0.5], ["C", "4e", 0, 0, 0.2322], ["O", "4e", 0, 0, 0.148], ["O", "8i", 0.1367, 0.1367, 0.2722], ["O", "8i", 0.2229, 0.2229, 0.5024]], "relaxed_in": "r²SCAN", "before_relaxation": {"source": "a calculated one from the Materials Project", "space_group": "I-42m", "cell": {"a": 5.91, "c": 15.668}, "sites": [["Na", "2a", 0, 0, 0], ["Ba", "8h", 0, 0.5, 0.1169], ["Cu", "2b", 0, 0, 0.5], ["C", "4e", 0, 0, 0.2335], ["O", "4e", 0, 0, 0.1496], ["O", "8i", 0.136, 0.136, 0.2734], ["O", "8i", 0.2233, 0.2233, 0.5028]]}}, "values": {"formation_energy_eV_per_atom": -2.3, "energy_above_hull_meV_per_atom": 0, "cohesive_energy_eV_per_atom": 5.45, "band_gap_eV": 1.53, "gap_is_direct": false, "least_direct_gap_eV": 2.04, "density_g_per_cm3": 5.2, "volume_Å3_per_atom": 14.54, "magnetic_order": "none", "dimensions_of_bonding": 3, "is_polar": false, "nearest_neighbours_Å": {"C–O": 1.28, "Cu–O": 1.84, "Na–O": 2.28, "Ba–O": 2.73}, "neighbours": {"Na": "6 O at 2.28 Å [NaO₆ octahedron]", "Ba": "10 O at 2.73 to 3.29 Å", "Cu": "4 O at 1.84 Å [CuO₄ square]", "C": "3 O (2 at 1.28 and 1 at 1.30 Å)", "O1": "1 C at 1.30 Å, 1 Na at 2.28 Å and 4 Ba at 2.95 Å", "O2": "1 C at 1.28 Å and 4 Ba (2 at 2.83 and 2 at 3.29 Å)", "O3": "1 Cu at 1.84 Å, 1 Na at 2.28 Å and 4 Ba (2 at 2.73 and 2 at 2.77 Å)"}, "shortest_distances_of_other_pairs_Å": {"Ba–C": 3.41, "Na–Ba": 3.43, "Ba–Cu": 3.43, "Ba–Ba": 3.62}, "lowest_mixture_of_other_formulas": [{"formula": "BaCO3", "space_group": "Pnma", "share_of_atoms": 0.556, "formation_energy_eV_per_atom": -2.45, "structure_is_from": "the Materials Project"}, {"formula": "NaBa2CuO4", "space_group": "I4/mmm", "share_of_atoms": 0.444, "formation_energy_eV_per_atom": -2.014, "structure_is_from": "our own calculations"}], "energy_above_that_mixture_meV_per_atom": -43}, "notes_on_the_results": {"notes": ["Through its 6 O, Na shares faces with 8 Ba, and corners with 4 Cu and 2 C. Through its 10 O, Ba shares faces with 2 Na and 6 Ba, edges with 2 Cu and 2 C, and corners with 10 Ba and 2 C. Through its 4 O, Cu shares edges with 8 Ba, and corners with 4 Na. Through its 3 O, C shares edges with 4 Ba, and corners with 1 Na and 4 Ba.", "The formation energy is relative to bcc Na, bcc Ba, fcc Cu, graphite and O₂ molecules.", "The relaxed crystal is itself among the listed phases, one from the Materials Project, and the Materials Project or the COD lists a sample in its space group.", "No moments survive from a start with parallel spins.", "The band gap is indirect, from the zone-boundary point k = (0, 0, 1) to the zone-boundary point k = (0.5, 0.5, 0.5). The least direct gap lies at the zone-boundary point k = (0.5, 0.5, 0). Here k is in the reciprocal axes of the conventional cell."]}, "run_times": {"relaxation_and_ground_state": ["r²SCAN single point, 2 runs (18 atoms): 17 s (147 k-points) and 18 s (32 k-points, spin-polarised) on 4 vCPUs (AMD EPYC).", "r²SCAN relaxation (18 atoms, 32 k-points, 5 steps): 23 s on 4 vCPUs (AMD EPYC).", "r²SCAN single point with band energies, 2 runs (18 atoms, 32 k-points): 15 s (bands at 20 k-points) and 27 s (bands at 41 k-points) on 4 vCPUs (AMD EPYC).", "Together these used 6.7 vCPU-minutes."]}}